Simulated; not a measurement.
{"formula": "Pd4Pt4Al", "space_group": "I4/mmm", "property": "plasma frequency and Fermi velocity", "method": {"name": "r²SCAN", "program": "The DFT code and BoltzTraP2 26.3.1", "known_error": "In our tests on 28 metals, its plasma frequencies missed the measured ones by 13% in the median and were mostly too high, most of all in the magnets Fe and FeSn, at 1.7 and 2.6 times the measured."}, "notes": ["BoltzTraP2 interpolated the bands from 2418 irreducible k-points. The sums over the Fermi surface are at 300 K, without spin–orbit coupling. The plasma frequency is Drude's, unscreened. All electrons are taken to have one mean free path λ, which isn't calculated. Correlations that make electrons heavier are left out."], "caution": "The crystal's structure or ground state is in some doubt; see the notes after the results.", "structure": {"cell": {"a": 8.27, "c": 3.917}, "sites": [["Pd", "8i", 0.3293, 0, 0], ["Pt", "8h", 0.3369, 0.3369, 0], ["Al", "2a", 0, 0, 0]], "relaxed_in": "r²SCAN", "starting_structure": "a calculated one from the Alexandria database"}, "values": {"plasma_frequency_eV": 5.75, "rms_fermi_velocity_1e5_m_per_s": 4.1, "resistivity_times_mean_free_path_1e-16_ohm_m2": 7.33, "lowest_plasma_frequency_eV": 5.69, "highest_plasma_frequency_eV": 5.86, "resistivity_times_mean_free_path_along_best_axis_1e-16_ohm_m2": 7.21, "resistivity_times_mean_free_path_along_worst_axis_1e-16_ohm_m2": 7.39}, "ground_state": {"method": "r²SCAN", "program": "dft", "energy_above_hull_meV_per_atom": 23, "magnetic_order": "none"}, "notes_on_the_results": {"notes": ["The plasma frequency is 5.69 eV in the ab plane and 5.86 along c, with a root mean square of 5.75. On their own k-mesh, these sums have 1.12 states per eV and atom at the Fermi level.", "The resistivity times λ is 7.39 × 10⁻¹⁶ Ω m² in the ab plane and 7.21 along c, with a harmonic mean of 7.33.", "The remaining notes are on the crystal's structure and ground state.", "Another structure of this formula, one built by analogy with a form of Pd₄Pt₄Ga, in space group I4/mmm too but with its atoms arranged differently, lies 18 meV per atom below the crystal."]}, "run_times": {"this_property": ["r²SCAN single point with band energies, 2 runs (9 atoms, 320 k-points): 18 s (bands at 78 k-points) and 26 s (bands at 159 k-points) on 4 vCPUs (AMD EPYC).", "r²SCAN single point with band energies, 9 runs (9 atoms, 320 k-points): from 13 s (bands at 320 k-points) to 24 s (bands at 357 k-points) on 16 vCPUs (AMD EPYC), summing to 2.5 min.", "BoltzTraP2, band interpolation and Boltzmann transport, 5 runs (9 atoms, 8 bands): from 15 s (357 irreducible k-points) to 64 s (2,418 irreducible k-points) on 4 vCPUs (AMD EPYC), summing to 2.3 min.", "Together these used 53 vCPU-minutes."]}}